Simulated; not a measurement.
{"film": "amorphous In–Ga–Zn oxide (In:Ga:Zn = 10:1:1)", "defect": "one H in an oxygen vacancy", "series": "Single H atoms in oxygen vacancies in amorphous In–Ga–Zn oxide (In:Ga:Zn = 10:1:1), from site to site", "method": "Plane-wave PAW DFT in our DFT code, at the one k-point (¼, ¼, ¼) and at the film's own fixed lattice. r²SCAN found the structures, with the middle of a smooth cutoff at 330 eV in the searches and then at 540 eV. HSE06, DD-PBE0 and HISS are single points at those structures, at 510 eV. DD-PBE0 has 1/ε∞ = 0.25 of exact exchange, by the film's calculated ε∞, and HISS is a double range-separated hybrid. An even number of electrons was relaxed without spin, and then tested for a lower magnetic state in r²SCAN, but in the hybrids only at saddles with a narrow gap. \"HSE06, relaxed\" is no single point, but has each structure converged again in HSE06. At each charge DFT relaxed starting structures about the site, and for a full shell that stayed there a learned potential proposed more. The lowest form at the site was taken, which needn't be the lowest in the cell. Where hops were searched, it then settled, step by step, into any lower minimum that it reaches with its electrons kept, either over less than 0.2 eV or, if that minimum is no hop away, by a way no higher than its lowest hop. Values are for the settled form unless they say otherwise. Only forms with the H on metal were searched, and a hydroxyl beside trapped electrons may lie lower. Further electrons count as the defect's if a metal within 4.2 Å of the H has a good share of them, so their trap may be a new bond beside it. Some starts at −1 moved metals or an O by 1 to 3 Å to make room for one, and how fast such a form arises is unknown. The learned potential followed up only the first round of those starts, and only where that gave a new or lower form. A formation energy has the Fermi level at the conduction edge, counts O from ½O₂ and H from ½H₂ at rest, and has Kumagai and Oba's correction for a charge's images. A level (q/q′) is the Fermi level at which those charges tie. Levels are counted from the same method's conduction edge in the perfect cell, with its atoms at rest, so a negative one is in the gap and a positive one in the band. That edge is at Γ, from a 2×2×2 mesh. Electrons that spread over more than a quarter of the atoms are the band's, and give no value. Atoms' shares and charges, lengths and harmonic wavenumbers are r²SCAN's. A free energy adds the ideal gas and three modes for each atom that comes or goes, and no other change in the film's vibrations or edges. To see whether the glass itself had relaxed, each full shell's form was undone, with any missing O put back in the best of up to 25 holes. A form one hop away wasn't, and may include such a gain. It's the end of one of the lowest few hops, and others may end lower. In, Ga and Zn count as bonded to O within 2.65, 2.35 and 2.5 Å, and to H within 2.45, 2.2 and 2.25. A bond to O is broken or made if it passes that by 0.15 Å on both sides. Coordinates are in Å from the O, the vacant site, the H or the middle of two H.", "film's_making": "The film is modelled by 7 cubic, periodic and stoichiometric cells of 177 atoms, with no surface and no hydrogen of their own. A learned potential cooled each from a melt, at 30 K/ps from 1,900 to 700 K, at no pressure. Most compositions were cooled more slowly, but those like this one then tend to crystallise. 1 more of this film's cells was dropped for beginning to crystallise. r²SCAN relaxed the cells to zero pressure, though a cube keeps a shear stress of about 1 GPa, and aged them: it put a vacancy (neutral, and +2) or a proton at each O, or a hydride beside each metal atom, relaxed, undid that and relaxed again, and kept any form that was over 0.04 eV lower with no O–O or metal–metal bond. A wider search can still find lower ones. A sputtered or ALD film isn't made so, and its structure may differ.", "known_errors": "At 34 sites r²SCAN's search was repeated with twice the effort and another seed. Of their 60 forms, 49 kept their energy within 0.05 eV. Seven came out lower, by up to 0.4 eV (about 30% of r²SCAN's gap), and four higher, by up to 0.75. Forms in five compositions were relaxed again in cells eight times as large, in r²SCAN at the lower cutoff and with no new search. Some bare vacancies then gave their electrons to the band, and fell by 0.4 to 1.5 eV (30% of r²SCAN's gap or more), so the small cell can hold forms that a film wouldn't. They were all three neutral ones whose filled level lay within 0.3 eV of the conduction edge, three of 13 from there to 0.7, and seven of nine at +1 within 0.6, but none of 13 deeper forms. With electrons kept at the defect, 39 levels moved by 0.05 eV (root mean square; 4% of that gap), and 81 formation energies by 0.06, but 20 others, in which more than five atoms move over 0.5 Å, by 0.18 (15%). At the same structures, 16 r²SCAN levels differed in VASP by 0.04 eV, and 40 formation energies by 0.07 (root mean squares; 3 and 5% of the gap). From each method's conduction edge, 29 levels lay on average 0.57 eV higher in r²SCAN than in the RPA with G₀W₀'s edge, and 0.40 higher in HSE06 (19 and 14% of G₀W₀'s gap). DD-PBE0's and HISS's differed from the RPA's by 2 and 5% of it (root mean squares), though their gaps are 17% wider. Those tests were made before starts that rearrange the film were added at −1. With about twice the starts, that form's energy then stayed within 0.05 eV at 11 of 16 sites, fell at two, by up to 0.7 eV (about half of r²SCAN's gap), and rose at three, by up to 0.5. In cells eight times as large, 20 forms with two electrons trapped beside one H were relaxed again too. Five of the nine whose filled level lay over r²SCAN's conduction edge or within 0.3 eV of it gave them to the band, but none of 11 deeper ones. With their electrons kept, their levels moved by 0.05 eV (root mean square; 3% of r²SCAN's gap). ", "lab_check": "We found no measured thermodynamic level or formation energy of this defect in an amorphous film, so those and their trends with composition are unchecked. In crystalline ZnO, r²SCAN makes H on an O site a shallow donor, as is observed. Five of hydrogen's harmonic wavenumbers in crystalline ZnO and In₂O₃ were 5.3% from measured ones in r²SCAN (root mean square, with the stretches' anharmonicity taken out), which just misses our bar of 5%. This defect's two were 8% low and 5% high. HSE06's gap of amorphous InGaZnO₄ is 21% under measured ones, and DD-PBE0's and HISS's are 8 to 9% over.", "cell": {"atoms": "In60 Ga6 Zn6 O105", "side_Å": 13.36, "film's_density_g/cm³": 6.57}, "site": "cell 4, site 130 (In2Ga), an O that was chosen at random, apart from its cell's others", "that_O_in_the_perfect_film": {"its_metals_(and_how_many_O_each_has)": "Ga at 1.87 Å (4 O), In at 2.19 Å (6 O), In at 2.31 Å (5 O)", "Bader_charge_e": -1.31, "electron's_potential_energy_over_the_mean_at_O_eV": 0.06, "atoms_within_3.5_Å_xyz": "O 0.00 0.00 0.00; Ga 0.48 -1.48 1.03; In 0.69 0.11 -2.07; In -1.50 1.48 0.95; O -0.31 1.15 2.63; O 2.47 0.98 -1.12; O -0.99 -1.99 2.04; O -3.05 0.43 0.00; O -0.69 3.01 -0.18; In 1.34 2.76 -0.68; O 1.12 -2.95 0.19; O 1.66 -1.19 2.43; In 2.03 0.81 2.36; O -2.46 -1.97 -0.84; O -1.25 -0.02 -3.14; O 0.43 2.19 -2.64"}, "cell's_gap_eV": {"r²SCAN": 1.03, "HSE06": 2.08, "DD-PBE0": 2.76, "HISS": 2.98, "HSE06, relaxed": 2.14}, "calculated_static_permittivity_in_the_correction": 14.6, "charges": [{"charge": "+1", "starting_structures": "26", "hydrogen_is": "H on metal", "hydrogen": [{"nearest_O_Å": 2.757, "its_metals": "Ga at 1.63 Å (3 O), In at 2.39 Å (5 O)", "Bader_charge_e": -0.47}], "from_the_chosen_site_Å": 0.45, "film's_change": {"furthest_move": "In by 0.36 Å"}, "atoms_within_3.5_Å_xyz": "H 0.00 0.00 0.00; Ga 0.30 -1.21 1.05; In 0.53 0.49 -2.28; O 2.16 1.29 -1.13; O 0.93 -2.66 0.20; O -1.21 -1.63 2.02; O 1.44 -0.84 2.45; O -0.56 1.49 2.54; In -1.94 2.09 1.13; In 1.83 1.16 2.35; O -2.70 -1.54 -0.83; O 0.72 -1.48 -2.89; O -3.24 0.91 0.00; In 1.08 3.13 -0.72; O -0.97 3.30 -0.24; O -1.46 0.35 -3.11", "H's_wavenumbers_cm⁻¹": [1556, 684, 625], "formation_energy_eV": {"r²SCAN": 2.85, "HSE06": 2.82, "DD-PBE0": 3.12, "HISS": 3.39, "HSE06, relaxed": 2.85}, "of_which_the_images'_correction_in_r²SCAN_eV": 0.1, "to_add_for_a_free_energy_eV": {"for its O, against 0.2 bar of O₂": {"100 °C": -0.38}, "for its H, against 0.05 bar of H₂": {"100 °C": 0.29, "250 °C": 0.41}, "note": "Those two gases can't be in equilibrium together. In H₂, water sets a far lower potential for O, which wasn't calculated."}}, {"charge": "0", "starting_structures": "12, of which 10 gave electrons to the conduction band", "hydrogen_is": "H on metal", "hydrogen": [{"nearest_O_Å": 2.678, "its_metals": "Ga at 1.61 Å (3 O)", "Bader_charge_e": -0.45}], "trapped_electrons": {"of_the_highest_filled_level": "In with 4 O has 32% (and gains 0.48 e)"}, "from_the_chosen_site_Å": 0.62, "film's_change": {"furthest_move": "In by 3.76 Å", "move_over_0.5_Å": "3 In and 2 O", "bonds_broken": "6 In–O", "bonds_made": "5 In–O"}, "trapped_electrons'_Kohn–Sham_level_eV": {"r²SCAN": -0.05, "HSE06": -0.5, "DD-PBE0": -1.14, "HISS": -1.02, "HSE06, relaxed": -0.61}, "formation_energy_eV": {"r²SCAN": 6.22, "HSE06": 5.96, "DD-PBE0": 5.99, "HISS": 6.3, "HSE06, relaxed": 5.94}}, {"charge": "−1", "starting_structures": "111, of which 78 gave electrons to the conduction band and 3 trapped their charge elsewhere in the film", "hydrogen_is": "H on metal", "hydrogen": [{"nearest_O_Å": 2.776, "its_metals": "In at 1.85 Å (5 O)", "Bader_charge_e": -0.48}], "trapped_electrons": {"of_the_highest_filled_level": "Ga with 3 O has 18% (and gains 0.58 e), In with 4 O has 16% (and gains 0.51 e)", "closest_of_those_metals": "Ga–In at 2.56 Å, against 3.08 in the perfect film"}, "from_the_chosen_site_Å": 0.77, "film's_change": {"furthest_move": "O by 1.16 Å", "move_over_0.5_Å": "1 O and 1 Ga", "bonds_made": "1 In–O"}, "atoms_within_3.5_Å_xyz": "H 0.00 0.00 0.00; In 0.96 -0.12 -1.57; In -1.30 1.37 1.58; O -2.71 0.20 0.58; O -0.37 2.75 0.38; O 2.75 0.71 -0.55; O -0.93 -0.30 -2.74; In -2.55 -0.39 -1.39; In 1.64 2.50 -0.14; O 0.75 1.97 -2.15; O -2.04 -2.22 -0.23; Ga 1.38 -1.89 2.02; O -0.11 0.88 3.18; O 1.30 -2.10 -2.25", "H's_wavenumbers_cm⁻¹": [1330, 656, 575], "trapped_electrons'_Kohn–Sham_level_eV": {"r²SCAN": 0.07, "HSE06": -0.45, "DD-PBE0": -1.1, "HISS": -0.94, "HSE06, relaxed": -0.64}, "formation_energy_eV": {"r²SCAN": 5.16, "HSE06": 4.85, "DD-PBE0": 4.56, "HISS": 4.89, "HSE06, relaxed": 4.81}, "of_which_the_images'_correction_in_r²SCAN_eV": 0.08, "to_add_for_a_free_energy_eV": {"for its O, against 0.2 bar of O₂": {"100 °C": -0.38}, "for its H, against 0.05 bar of H₂": {"100 °C": 0.27}, "note": "Those two gases can't be in equilibrium together. In H₂, water sets a far lower potential for O, which wasn't calculated."}}], "level_(+1/−1)_from_the_conduction_edge_eV": {"r²SCAN": 1.15, "HSE06": 1.02, "DD-PBE0": 0.72, "HISS": 0.75, "HSE06, relaxed": 0.98}, "stable_charge_at_the_conduction_edge,_before_any_hop": {"r²SCAN": "+1", "HSE06": "+1", "DD-PBE0": "+1", "HISS": "+1", "HSE06, relaxed": "+1"}, "those_methods_agree_on_it": true, "formation_energy_of_this_site's_vacancy_with_no_H,_before_any_settling_elsewhere,_by_charge_eV": {"+2": {"r²SCAN": 3.05, "HSE06": 2.99, "DD-PBE0": 3.62, "HISS": 3.99, "HSE06, relaxed": 3.03}, "0": {"r²SCAN": 4.1, "HSE06": 3.92, "DD-PBE0": 3.96, "HISS": 4.4, "HSE06, relaxed": 3.88}}, "energy_of_filling_it_from_H₂,_for_each_H,_with_electrons_at_the_conduction_edge_eV": {"from charge 0 to +1": {"r²SCAN": -1.25, "HSE06": -1.11, "DD-PBE0": -0.83, "HISS": -1.01, "HSE06, relaxed": -1.03}, "from charge +2 to +1": {"r²SCAN": -0.21, "HSE06": -0.18, "DD-PBE0": -0.5, "HISS": -0.6, "HSE06, relaxed": -0.19}}, "notes": ["At charge 0, in r²SCAN and HSE06, the highest filled level lies over the conduction edge or within 0.6 eV of it, so in a larger cell the band may take its electrons.", "At charge 0, the form given is a separate and much higher structure, and not the lowest charge's form with one electron fewer, so no level is taken from it.", "At charge −1, in r²SCAN, the highest filled level lies over the conduction edge or within 0.3 eV of it, so in a larger cell the band may take its electrons.", "At charge −1, a start whose charge was trapped further off, and so doesn't count as this defect's, lay 0.5 eV lower in the search."], "note_on_the_runs": "A run of rough relaxations has up to four, with the time of all and the steps of the longest.", "run_times": ["rough r²SCAN relaxations of a search, in our DFT code, 13 runs (177 atoms): 68 to 428 s each on 8 vCPUs (AMD EPYC).", "relaxations with a learned potential, and not DFT, 2 runs (177 atoms): 8 to 9 s each on one shared H100.", "rough r²SCAN relaxations of a search, in our DFT code, 48 runs (177 atoms): 145 to 2,582 s each on 4 vCPUs (AMD EPYC, AMD EPYC 9755, Intel Xeon).", "r²SCAN relaxation and single point, in our DFT code, 4 runs (177 atoms): 337 to 552 s each on 8 vCPUs (AMD EPYC, AMD EPYC 9755).", "single points in HSE06, DD-PBE0, HISS, with the search for lower states, in our DFT code, 3 runs (177 atoms): 42 to 107 s each on one H100.", "HSE06 relaxation and single point, in our DFT code, 3 runs (177 atoms): 25 to 68 s each on one H100.", "single points in HSE06, DD-PBE0, HISS, with the search for lower states, in our DFT code, 2 runs (177 atoms): 40 to 42 s each on one H200.", "HSE06 relaxation and single point, in our DFT code, 2 runs (177 atoms): 22 to 24 s each on one H200.", "r²SCAN force constants by finite differences, in our DFT code, 3 runs (177 atoms): 198 to 323 s each on 8 vCPUs (AMD EPYC, Intel Xeon).", "the molecule O₂ in each method, in our DFT code (2 atoms): 82 s on one H200.", "the molecule H₂ in each method, in our DFT code (2 atoms): 65 s on one H200.", "rough r²SCAN relaxations of a search, in our DFT code (177 atoms): 9 s on one H200.", "r²SCAN relaxation and single point, in our DFT code (177 atoms): 12 s on one H200.", "single points in r²SCAN, HSE06, DD-PBE0, HISS, with the search for lower states, in our DFT code (177 atoms): 141 s on one H200.", "single points in HSE06, with the search for lower states, in our DFT code (177 atoms): 43 s on one H200."]}